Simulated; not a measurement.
{"formula": "CeY2In3Te6", "space_group": "C2/m", "property": "Bader charges", "method": {"name": "r²SCAN+rVV10, with Bader's analysis of the density", "program": "our DFT code", "known_error": "In our tests on over 100 crystals, our DFT code's and VASP's mean charges of an element differed by 0.01 e in the median, and by about 0.3 e at most, in perchlorates, where our DFT code's match a calculation with all the electrons."}, "notes": ["A Bader charge is not an oxidation state: in a salt it's usually smaller, and in an alloy it also counts how the atoms share the space.", "Our own script averages the atoms' charges, and gives any maximum of the density on a bond between two like atoms of a non-metal or metalloid to those atoms.", "The values leave out spin–orbit coupling.", "The remaining notes are on the crystal's structure and ground state.", "r²SCAN leaves the 4f electron of trivalent Ce at the Fermi level, which can make an insulator a metal. A partly filled 4f shell has several states in r²SCAN, and a calculation can end in one that is up to 0.1 eV per atom above the lowest.", "The ground state leaves out spin–orbit coupling, which may narrow or close its gap.", "Beside the open 4f shell of trivalent Ce, Eu or Yb, the gap in r²SCAN+rVV10 usually opens at the 4f levels, and was 4 to 8 times too narrow in our tests on five oxides.", "r²SCAN+rVV10 can choose the wrong magnetic order, or give one to a crystal that really has none."], "caution": "The crystal's structure or ground state is in some doubt; see the notes after the results.", "structure": {"cell": {"a": 7.684, "b": 13.299, "c": 8.408, "beta": 107.71}, "sites": [["Ce", "2a", 0, 0, 0], ["Y", "4g", 0, 0.333, 0], ["In", "2d", 0, 0.5, 0.5], ["In", "4h", 0, 0.1646, 0.5], ["Te", "4i", 0.2687, 0, 0.7782], ["Te", "8j", 0.2463, 0.1712, 0.225]], "relaxed_in": "r²SCAN+rVV10", "starting_structure": "a calculated one from the Alexandria database"}, "values": {"mean_charges_e": {"Ce": 1.66, "Y": 1.83, "In": 0.56, "Te": -1.17}, "mean_basin_volumes_Å3": {"Ce": 22.8, "Y": 16.8, "In": 29.8, "Te": 43.9}}, "ground_state": {"method": "r²SCAN+rVV10", "program": "our DFT code", "energy_above_hull_meV_per_atom": 33, "magnetic_order": "ferromagnetic", "kind_of_order_is_decided_in_this_method": false}, "notes_on_the_results": {"notes": ["The remaining notes are on the crystal's structure and ground state.", "The magnetic order is undecided, since the runs disagree on how the lowest states rank.", "The magnetic order is in doubt, since the runs that ranked the orders may have filled the orbitals differently."]}, "run_times": {"this_property": ["Our DFT code, r²SCAN+rVV10 single point with Bader charges (12 atoms, 240 k-points, spin-polarised): 1.7 min on 16 vCPUs (AMD EPYC)."]}}